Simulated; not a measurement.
{"formula": "GeSi3", "space_group": "P-4m2", "property": "a dopant's or impurity's charge states, levels and formation energy", "of": {"defect": "Sb on Si's site", "site": ["Si", "2g", 0, 0.5, 0.2549]}, "series": ["Guests on Si's site in GeSi3 (P-4m2)", "Sb on Si's site in different crystals"], "results": {"r²SCAN": {"method": {"name": "r²SCAN supercell at one k-point, searched from several starting structures in PBEsol, corrected for its size, and set against HSE06's band edges, with the energies of the states that are stable or nearly so from a larger supercell of 96 atoms at four k-points", "program": "VASP 6.6.1 for the supercells and the alignment of the band edges, and our DFT code for the host's permittivities, gap in HSE06 and competing phases, with our own scripts for the search, the relaxations and the size correction", "known_error": "As it's run here, 16 levels of single donors were 0.12 eV from measured ones on average, or 39% of their mean depth. It gave no value for 4 more, which may be the harder ones. For impurities of all sorts it missed our pass mark in Ge, since it lacked over a fifth of the levels and it often mistook the change from one guest to another: 29 levels were 24% of the gap off on average, and mostly too high. The tests of the method as it's run here weren't blind: the calculation, and our rules for which values count, were refined after results on those cases had been seen, though nothing was fitted to them. With earlier builds and no larger supercell, a blind test missed our pass mark on 20 donors, whose depths were 0.15 eV from measured ones on average (75% of the mean depth). Formation energies were checked only for 8 interstitial 3d metals in Si, and were 0.43 eV (16%) from measured ones on average, and mostly too low.", "formation_energies": "They are VASP's, all lowered by 0.01 eV, which is our DFT code's difference from it on single points at a charge of +1, each with its own elements. That is because VASP's PAW files here are lighter."}, "values": {"host_band_gap_in_HSE06_eV": 0.92, "stable_charges": [1, 0], "further_charges_may_be_stable": true, "transition_levels": [{"charges": "+1/0", "rests_on": "a hydrogen-like model with r²SCAN's band mass", "above_valence_band_eV": 0.9, "below_conduction_band_eV": 0.03, "kind": "shallow donor"}], "formation_energy_with_fermi_level_at_valence_band_top_eV": {"+1": 0.15, "0": 1.04}, "formation_energy_with_fermi_level_in_mid_gap_eV": 0.61, "growth_for_these_energies": {"favours_the_defect": "most", "chemical_potentials_from_elements_at_0_K_eV": {"Sb": 0.0, "Si": 0.0}, "in_equilibrium_with": ["the phases into which the crystal would decompose, in its place", "elemental Sb", "elemental Si"]}}, "bader_charges": {"method": "Bader's partition of r²SCAN's density in our DFT code, on VASP's structures and spins, in units of e. They are usually much smaller than formal charges.", "doubt": "For this defect, or for many in silicon, our DFT code warned of the partition, or left some electrons in basins without a nucleus. So all these charges may be far off.", "by_the_cell's_charge": {"+1": {"guest": -0.19, "atom_that_it_replaces": 0.17, "nearest_neighbours": [{"element": "Ge", "count": 2, "mean_charge": -0.35, "in_the_perfect_crystal": -0.37}, {"element": "Si", "count": 2, "mean_charge": -0.03, "in_the_perfect_crystal": 0.05}]}}}, "second_code": {"method": "Our DFT code repeated the stable states in r²SCAN as single points on VASP's structures and spins, with its own PAW files and its own energies of the elements. It then searched each for a lower electronic state, with the spin free and the atoms held. The structures, the band edges, any change in a larger supercell and any hydrogen-like estimate are taken from the first calculation, so those aren't checked.", "formation_energy_from_the_elements_in_mid_gap": {"VASP_eV": 0.62, "dft_eV": 0.61, "difference_as_percent": -1.5}, "search_by_charge": {"+1": "It found no state more than 0.05 eV lower."}}}, "HSE06": {"method": {"name": "HSE06 supercell at one k-point, with the atoms relaxed from where r²SCAN left them after a search in PBEsol, and corrected for its size, with r²SCAN's changes of energy in a larger supercell of 96 atoms at four k-points", "program": "Our DFT code, after the semilocal runs in VASP 6.6.1, with our own scripts for the search, the relaxations and the size correction", "known_error": "As it's run here, 19 levels of single donors were 0.10 eV from measured ones on average, or 32% of their mean depth. It gave no value for 1 more, which may be the harder ones. For impurities of all sorts it missed our pass mark in Ge, since it lacked over a fifth of the levels and it often mistook the change from one guest to another: 30 levels were 24% of the gap off on average, and mostly too high. The tests of the method as it's run here weren't blind: the calculation, and our rules for which values count, were refined after results on those cases had been seen, though nothing was fitted to them. With an earlier build of VASP, no larger supercell and the atoms held, a blind test missed our pass mark on 20 donors, whose depths were 0.13 eV from measured ones on average (59% of the mean depth)."}, "values": {"host_band_gap_eV": 0.91, "stable_charges": [1, 0], "further_charges_may_be_stable": true, "transition_levels": [{"charges": "+1/0", "rests_on": "a hydrogen-like model with r²SCAN's band mass", "above_valence_band_eV": 0.88, "below_conduction_band_eV": 0.03, "kind": "shallow donor"}]}}, "DD-RSH-CAM": {"method": {"name": "DD-RSH-CAM supercell at one k-point, with the atoms relaxed from where r²SCAN left them after a search in PBEsol, and corrected for its size, with r²SCAN's changes of energy in a larger supercell of 96 atoms at four k-points", "program": "Our DFT code, after the semilocal runs in VASP 6.6.1, with our own scripts for the search, the relaxations and the size correction", "known_error": "As it's run here, 20 levels of single donors were 0.15 eV from measured ones on average, or 50% of their mean depth, and mostly too deep. For impurities of all sorts it missed our pass mark in Ge, since it lacked over a fifth of the levels and it often mistook the change from one guest to another: 30 levels were 23% of the gap off on average, and mostly too high. The tests of the method as it's run here weren't blind: the calculation, and our rules for which values count, were refined after results on those cases had been seen, though nothing was fitted to them. With an earlier build of VASP, no larger supercell and the atoms held, a blind test missed our pass mark on 17 donors, whose depths were 0.19 eV from measured ones on average (79% of the mean depth)."}, "values": {"host_band_gap_eV": 0.86, "stable_charges": [1, 0], "further_charges_may_be_stable": true, "transition_levels": [{"charges": "+1/0", "rests_on": "a hydrogen-like model with r²SCAN's band mass", "above_valence_band_eV": 0.83, "below_conduction_band_eV": 0.03, "kind": "shallow donor"}]}}}, "agreement": "The functionals r²SCAN, HSE06 and DD-RSH-CAM agree that this defect can turn positive (a donor level), and that it is stable at a charge of +1 and 0. A level counts here however deep it is, and needn't dope the crystal. Further charges may be stable in each. The one level that can be compared is (+1/0): r²SCAN, HSE06 and DD-RSH-CAM make it shallow by the same hydrogen-like model, and differ by 1% of the gap. These results aren't independent: the hybrids start from r²SCAN's structures and spins, or from each other's, and try no other charge, and r²SCAN takes HSE06's band edges.", "formation_energy_from_the_elements_in_mid_gap": {"about": "The guest comes from its element at 0 K, and any atom that it replaces returns to its own, so no compound limits their chemical potentials. The Fermi level is in the middle of HSE06's gap, and each method has its own lowest charge there. The elements have r²SCAN's structures and magnetic orders in each method, but for weak moments and moves worth under 0.05 eV, and any change that r²SCAN found in a larger supercell is added in each. Unless it's noted otherwise, the r²SCAN and rev-vdW-DF2 values are VASP's, shifted by our DFT code's difference from it on single points in r²SCAN. The HSE06 value comes from the same code and supercells as its levels, with no dispersion forces. The rev-vdW-DF2 value comes from single points in VASP on r²SCAN's structures and spins, at each charge within 0.5 eV of the lowest in r²SCAN. HSE06's and rev-vdW-DF2's formation energies haven't been checked against measurements.", "r²SCAN": {"program": "VASP, shifted towards our DFT code", "charge": 1, "energy_eV": 0.61}, "HSE06": {"program": "our DFT code", "charge": 1, "energy_eV": 0.56, "by_charge_with_fermi_level_at_valence_band_top_eV": {"+1": 0.11}}, "rev-vdW-DF2": {"program": "VASP, shifted towards our DFT code", "charge": 1, "energy_eV": 0.77}, "agreement": {"on_the_sign": "they agree", "spread_eV": 0.21, "spread_as_percent_of_the_mean_size": 32}}, "explaining_quantities": {"about": "These are for the first supercell, and the charges that came out stable, except those whose energy is only an estimate. Each functional relaxes from the last one's structure, and stops once it's predicted to gain under 8 meV more (16 in r²SCAN, after its first step), so distances may be a few hundredths of an Å off its own minimum, or still the last one's. One k-point can split bonds that should be equal, by as much as 6% for a soft centre in a narrow gap, and so a splitting of that size doesn't show a real distortion. A guest's move off its site may be false too. Orbitals are Kohn–Sham ones at the supercell's one k-point, which misses the band edges, and count from that functional's own valence-band top with no correction for the cell's charge, so they aren't transition levels. The nearest atoms needn't all be bonded.", "host_band_edges_on_r²SCAN's_structure_with_the_mean_potentials_aligned": {"r²SCAN": {"valence_band_top_eV": 0.0, "conduction_band_bottom_eV": 0.57}, "HSE06": {"valence_band_top_eV": -0.23, "conduction_band_bottom_eV": 0.69}}, "host_static_permittivity_in_r²SCAN_principal_values": [12.4, 12.4, 12.4], "r²SCAN": {"moments_and_shares": "within VASP's atomic spheres", "nearest_atoms_of_the_replaced_atom_Å": {"Si": [2.36, 2.36], "Ge": [2.39, 2.39]}, "by_charge": {"+1": {"no_atom_moved_in_this_functional": true, "nearest_atoms_Å": {"Si": [2.57, 2.57], "Ge": [2.6, 2.6]}, "guest_off_its_site_Å": 0.01, "largest_move_of_a_host_atom_Å": 0.22, "the_cell's_moment_μB": 0, "highest_filled_orbital": {"eV": -0.29, "percent_on_the_guest": 3}, "lowest_empty_orbital": {"eV": 1.05, "percent_on_the_guest": 7}}}}, "HSE06": {"moments_and_shares": "Hirshfeld's and Voronoi's, in our DFT code", "nearest_atoms_of_the_replaced_atom_Å": {"Si": [2.36, 2.36], "Ge": [2.39, 2.39]}, "by_charge": {"+1": {"nearest_atoms_Å": {"Si": [2.56, 2.56], "Ge": [2.59, 2.59]}, "guest_off_its_site_Å": 0.01, "largest_move_of_a_host_atom_Å": 0.2, "the_cell's_moment_μB": 0, "highest_filled_orbital": {"eV": -0.34, "percent_on_the_guest": 2}, "lowest_empty_orbital": {"eV": 1.41, "percent_on_the_guest": 3}}}}, "DD-RSH-CAM": {"moments_and_shares": "Hirshfeld's and Voronoi's, in our DFT code", "nearest_atoms_of_the_replaced_atom_Å": {"Si": [2.36, 2.36], "Ge": [2.39, 2.39]}, "by_charge": {"+1": {"no_atom_moved_in_this_functional": true, "nearest_atoms_Å": {"Si": [2.57, 2.57], "Ge": [2.6, 2.6]}, "guest_off_its_site_Å": 0.01, "largest_move_of_a_host_atom_Å": 0.22, "the_cell's_moment_μB": 0, "highest_filled_orbital": {"eV": -0.32, "percent_on_the_guest": 2}, "lowest_empty_orbital": {"eV": 1.33, "percent_on_the_guest": 3}}}}}, "structure": {"host": {"relaxed_in": "r²SCAN", "relaxed_by": "our DFT code", "cell": {"a": 3.886, "c": 5.493}, "sites": [["Ge", "1a", 0, 0, 0], ["Si", "1c", 0.5, 0.5, 0.5], ["Si", "2g", 0, 0.5, 0.2549]], "starting_structure": "an ordered model of a disordered alloy, made by putting other elements into a structure from the Materials Project or the Crystallography Open Database and relaxing it with the learned potential PET-OMat"}, "defect_in_r²SCAN": {"supercell_vectors_Å": [[-3.886, -7.771, -5.493], [3.886, -7.771, 5.493], [-7.771, 3.886, 5.493]], "the_16_nearest_atoms_from_the_guest_by_charge_Å": {"+1": [["Si", -2.1, 0.0, 1.47], ["Si", 2.1, 0.0, 1.48], ["Ge", 0.0, -2.11, -1.53], ["Ge", 0.0, 2.11, -1.53], ["Si", -1.95, -1.97, 2.73], ["Si", -1.95, 1.97, 2.73], ["Si", 1.97, -1.97, 2.73], ["Si", 1.97, 1.97, 2.73], ["Si", 0.0, 3.91, 0.02], ["Si", 0.01, -3.91, 0.02], ["Si", -3.92, -0.01, -0.02], ["Si", 3.94, 0.01, 0.01], ["Si", -1.98, 1.95, -2.84], ["Si", 1.99, -1.95, -2.84], ["Si", 1.99, 1.95, -2.84], ["Si", -1.98, -1.96, -2.84]]}}}, "notes": {"on all the methods": ["Charges from +1 to −1 were calculated, in a supercell of 48 atoms whose images lie 10.3 Å apart. There, at one mean-value k-point, away from Γ, VASP relaxed 22 defect structures with PBEsol, and then, with r²SCAN, the best at each charge that the defect held. A relaxation stops, often at its first step in the second functional, once it is predicted to gain under 4 meV more in the first or 8 meV in the second (16 after its first step), and that gain is counted. One that runs out of steps may have up to 50 meV left. The size correction (after Kumagai and Oba) uses a static permittivity of 12.4. Of the structures in PBEsol, 4 began from random distortions on the reported site, at a charge of +1. Where PBEsol left other forms near the best there, the lowest few were relaxed in r²SCAN too. That stage found no clearly lower state that is counted. Each of two sites of Si had its own search through the charges. The numbers here are for the site Si2, on which the defect costs least in r²SCAN, to within 0.05 eV, at a charge of +1.", "At a charge of −1 the extra electrons spread widely from each of the search's usual starting structures that settled in PBEsol, whose conduction band lies too low. So three distorted starting structures were relaxed again at a k-point where that band lies 0.15 eV higher. None gave a settled structure with those electrons localised in the gap. A DX centre isn't ruled out.", "The levels on the other site are only for information, and are from r²SCAN's energies in the first supercell, counted from HSE06's valence-band top. On Si1 it costs 0.07 eV more in mid-gap, and has (+1/0) shallow, about 0.029 eV from the conduction-band bottom by a hydrogen-like model.", "Only the nearest neighbours are listed, so longer bonds may be left out.", "An element's sites are numbered in the order in which the structure lists them.", "Every value leaves out spin–orbit coupling, which in r²SCAN narrows the host's gap by 0.04 eV (7%).", "The host was relaxed with its symmetry kept. On a coarser k-mesh that both codes took, VASP's gap with the supercell's PAW files differs from our DFT code's in HSE06 by +0.010 eV (+1.1%), and in DD-RSH-CAM by +0.031 eV (+3.5%).", "DD-RSH-CAM's share of exact exchange comes from the electronic permittivity in r²SCAN, and wasn't made self-consistent. Fitted to the screening in the random-phase approximation on r²SCAN's bands, its inverse range is 1.23 Å⁻¹.", "The search can still miss a lower structure. In 91 settled defects of a random sample, twelve further random starting structures at each charge that they held lowered the least energy at some Fermi level by over 0.1 eV in 11, in r²SCAN's first supercell. The median of those falls was 0.4 eV (17% of the gap), and the largest 1.9 eV. Counting unstable charges too, 27 of 424 states fell by over 0.1 eV. This record's values include no such further random structures.", "To scale any error here, 0.1 eV is 11% of this crystal's gap in HSE06. The tests and other runs of ours that the methods' notes cite mostly used earlier builds of the programs."], "on r²SCAN": ["Aligned by the mean electrostatic potential, HSE06's valence-band top lies 0.23 eV below r²SCAN's, and its conduction-band bottom 0.12 eV above r²SCAN's, whose gap is 0.57 eV with the supercell's settings. Unless it is said below, a deep level stays put while those edges move, so its depth changes by that edge's shift.", "With r²SCAN, VASP also relaxed the states that are stable or nearly so in a larger supercell, of 96 atoms whose images lie 13.5 Å apart, and corrected them likewise. That changed their energies by −0.02 eV at +1. In that cell they and the perfect crystal were last relaxed with four k-points in place of one, which by itself changed their energies by up to 0.01 eV. The results include those changes, while the structures are the first cell's. Any other charge takes the change of the nearest one that was repeated. Counting from the valence-band top, the first cell alone gave (+1/0) shallow, about 0.029 eV from the conduction-band bottom by a hydrogen-like model.", "The level (+1/0) is shallow: no deeper state of its electron was found by a search that began in PBEsol, and a hydrogen-like model with a calculated band mass of 0.33 free-electron masses binds it by roughly 0.029 eV.", "At a charge of +1, it has 2 Si at 2.57 Å and 2 Ge at 2.60 Å, where Si had 2 Si at 2.36 Å and 2 Ge at 2.39 Å.", "These energies put the crystal 8 meV per atom above its competing phases of other formulas, which is within the functional's error, so it is taken as level with them, which narrows the chemical potentials' range or fixes them.", "The chemical potentials rest on energies at 0 K in r²SCAN, by our DFT code, of the elements, the host and any competing phases, each relaxed within its symmetry and searched for lower magnetic states in small cells. Those phases were picked from lists of known and predicted crystals by earlier calculations and learned potentials' estimates, so one may have been missed. Unmeasured cells that seem to be only the host with a little of the guest weren't counted."], "on HSE06": ["Our DFT code then relaxed the perfect cell and two of the defect's structures in HSE06, on the same lattice. The perfect cell's atoms hardly moved. The valence-band top and the gap of 0.91 eV are HSE06's by our DFT code for the crystal's own cell, whose atoms were relaxed likewise, but on a k-mesh and with its symmetry kept. That narrowed the gap by 0.01 eV.", "At each structure's end our DFT code searched for a lower electronic state, with the net spin free. The atoms were held in that search, so it can miss a state that is lower only once they have moved. For the states that count it found none more than 0.03 eV lower.", "With r²SCAN, VASP also relaxed the states that are stable or nearly so in a larger supercell, of 96 atoms whose images lie 13.5 Å apart, and corrected them likewise. That changed their energies by −0.02 eV at +1. In that cell they and the perfect crystal were last relaxed with four k-points in place of one, which by itself changed their energies by up to 0.01 eV. HSE06 wasn't run in that cell, and its energies at those charges are given the same changes. Any other charge takes the change of the nearest one that was repeated.", "As the Fermi level rises through the gap, the defect's charge goes from +1 to 0. (+1/0) is shallow: no deeper state of its electron was found, and a hydrogen-like model with a calculated band mass of 0.33 free-electron masses binds it by roughly 0.029 eV. No negative state was found to be stable in the gap.", "Counting from the valence-band top, the study from r²SCAN's energies, in HSE06's gap of 0.92 eV on r²SCAN's structure, has (+1/0) shallow, about 0.029 eV from the conduction-band bottom by a hydrogen-like model.", "At a charge of +1, it has 2 Si at 2.56 Å and 2 Ge at 2.59 Å, where Si had 2 Si at 2.36 Å and 2 Ge at 2.39 Å.", "In HSE06 some of the charge is in a band at a charge of 0, so that state is left out.", "The defect's own relaxation in HSE06 gained 0.00 eV at +1.", "These further numbers aren't settled. A state at a charge of 0 isn't counted, since some of the charge is in a band. If it is counted, then by HSE06's own states, at +1 and 0, (+1/0) lies 0.23 eV inside the conduction band. The energy of so spread an electron depends on the cell. At its one k-point, the perfect crystal's lowest empty level lies 0.60 eV above the conduction-band bottom, and the electron gains up to 0.13 eV by exchange with itself.", "A shallow level's depth isn't the hybrid's own, since the model takes the mass and permittivity that the study in r²SCAN used."], "on DD-RSH-CAM": ["Our DFT code then relaxed the perfect cell and two of the defect's structures in DD-RSH-CAM, on the same lattice. The perfect cell's atoms hardly moved. The valence-band top and the gap of 0.86 eV are DD-RSH-CAM's by our DFT code for the crystal's own cell, whose atoms were relaxed likewise, but on a k-mesh and with its symmetry kept. That narrowed the gap by 0.03 eV. DD-RSH-CAM's share of exact exchange falls from 100% at short range to 8% at long range, which is the inverse of the crystal's electronic permittivity, and is half way between at 0.4 Å.", "At each structure's end our DFT code searched for a lower electronic state, with the net spin free. The atoms were held in that search, so it can miss a state that is lower only once they have moved. For the states that count it found none more than 0.03 eV lower.", "With r²SCAN, VASP also relaxed the states that are stable or nearly so in a larger supercell, of 96 atoms whose images lie 13.5 Å apart, and corrected them likewise. That changed their energies by −0.02 eV at +1. In that cell they and the perfect crystal were last relaxed with four k-points in place of one, which by itself changed their energies by up to 0.01 eV. DD-RSH-CAM wasn't run in that cell, and its energies at those charges are given the same changes. Any other charge takes the change of the nearest one that was repeated.", "As the Fermi level rises through the gap, the defect's charge goes from +1 to 0. (+1/0) is shallow: no deeper state of its electron was found, and a hydrogen-like model with a calculated band mass of 0.33 free-electron masses binds it by roughly 0.029 eV. No negative state was found to be stable in the gap.", "Counting from the valence-band top, the study from r²SCAN's energies, in HSE06's gap of 0.9 eV, has (+1/0) shallow, about 0.029 eV from the conduction-band bottom by a hydrogen-like model.", "At a charge of +1, it has 2 Si at 2.57 Å and 2 Ge at 2.60 Å, where Si had 2 Si at 2.36 Å and 2 Ge at 2.39 Å.", "In DD-RSH-CAM some of the charge is in a band at a charge of 0, so that state is left out.", "The defect's own relaxation in DD-RSH-CAM gained 0.00 eV at +1.", "These further numbers aren't settled. A state at a charge of 0 isn't counted, since some of the charge is in a band. If it is counted, then by DD-RSH-CAM's own states, at +1 and 0, (+1/0) lies 0.17 eV inside the conduction band. The energy of so spread an electron depends on the cell. At its one k-point, the perfect crystal's lowest empty level lies 0.57 eV above the conduction-band bottom, and the electron gains up to 0.16 eV by exchange with itself.", "A shallow level's depth isn't the hybrid's own, since the model takes the mass and permittivity that the study in r²SCAN used."]}, "run_times": ["HSE06 single point, with a search for lower states, in our DFT code (48 atoms): 65 s on 8 vCPUs (AMD EPYC).", "HSE06 relaxation, with a search for lower states, in our DFT code, 3 runs (48 atoms): 29 to 179 s each on 8 vCPUs (AMD EPYC, Intel Xeon).", "HSE06 band edges of the host in our DFT code (4 atoms): 4 s on 16 vCPUs (AMD EPYC).", "HSE06 relaxation of the host's own cell in our DFT code (4 atoms): 11 s on 8 vCPUs (Intel Xeon).", "HSE06 band edges of the host in our DFT code (4 atoms): 14 s on 8 vCPUs (Intel Xeon).", "DD-RSH-CAM single point, with a search for lower states, in our DFT code (48 atoms): 68 s on 8 vCPUs (AMD EPYC).", "DD-RSH-CAM relaxation, with a search for lower states, in our DFT code, 3 runs (48 atoms): 33 to 217 s each on 8 vCPUs (AMD EPYC, Intel Xeon).", "DD-RSH-CAM band edges of the host in our DFT code (4 atoms): 4 s on 16 vCPUs (AMD EPYC).", "DD-RSH-CAM relaxation of the host's own cell in our DFT code (4 atoms): 11 s on 8 vCPUs (AMD EPYC).", "DD-RSH-CAM band edges of the host in our DFT code (4 atoms): 12 s on 8 vCPUs (Intel Xeon).", "HSE06 single point of a reference in our DFT code, 2 runs (2 atoms): 7 to 18 s each on 8 vCPUs (AMD EPYC).", "r²SCAN single point, with a search for lower states, in our DFT code, 2 runs (48 atoms): 25 to 43 s each on 8 vCPUs (AMD EPYC, Intel Xeon).", "r²SCAN single point of a reference in our DFT code, 2 runs (2 atoms): 2 to 6 s each on 8 vCPUs (AMD EPYC, Intel Xeon)."]}